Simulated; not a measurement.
{"formula": "NaLi2CeSb2", "space_group": "P-3m1", "property": "Mössbauer parameters", "of": {"nucleus": "121Sb"}, "method": {"name": "r²SCAN", "program": "dft", "known_error": "In our tests its isomer shifts missed 16 measured ones by 0.5 mm/s on average, and its quadrupole couplings missed 83 measured ones of various elements, three of them Sb's, by 10% in the median."}, "notes": ["The parameters are for atoms at rest. Velocities are for the γ ray of 37.13 keV. The coupling is eQVzz, for the ground level's tabulated quadrupole moment Q of −543 mb (Stone, IAEA, INDC(NDS)-0833, 2021).", "The hyperfine field rests on the calculated magnetic order, leaves out its orbital and dipolar parts, and isn't given as a value. At Sb in Pd₂MnSb it was 15% too large (Phys. Rev. C 13, OSTI 7362589).", "The isomer shift is against InSb, from the density at the nucleus by a straight line that is fitted to the measured shifts of 16 sites. In our tests that line put InSb itself at +0.47 mm/s, and not at zero. How well it ranks similar crystals hasn't been tested.", "Spin–orbit coupling is left out, which can move the gradients at and beside Ce and Sb. In our tests it moved some heavy elements' by next to nothing, and Bi's in Bi₂Se₃ by over half.", "The gradients are those of the magnetic state, whose order, uneven filling of the orbitals or slight distortion can give a site a gradient or an asymmetry that the structure's symmetry forbids.", "The remaining notes are on the crystal's structure and ground state.", "r²SCAN leaves the 4f electron of trivalent Ce at the Fermi level, which can make an insulator a metal. A partly filled 4f shell has several states in r²SCAN, and a calculation can end in one that is up to 0.1 eV per atom above the lowest.", "In our tests on intermetallic compounds and pnictides of trivalent Ce, HSE06 narrowed the gap in over a third, and widened it in most others. So the gap in r²SCAN can be too wide as well as too narrow.", "With spin–orbit coupling a gap in r²SCAN is usually too narrow, so it needn't be nearer the real one than the gap without.", "r²SCAN can choose the wrong magnetic order, or give one to a crystal that really has none."], "structure": {"cell": {"a": 4.71, "c": 7.582}, "sites": [["Na", "1a", 0, 0, 0], ["Li", "2d", "1/3", "2/3", 0.1568], ["Ce", "1b", 0, 0, 0.5], ["Sb", "2d", "1/3", "2/3", 0.7479]], "relaxed_in": "r²SCAN", "starting_structure": "a calculated one, made by putting other elements into a structure from the Materials Project or the Crystallography Open Database and relaxing it with the learned potential PET-OMat"}, "values": {"sites": {"Sb": {"isomer_shift_mm_per_s": 1.53, "quadrupole_coupling_mm_per_s": -0.92, "Vzz_1e21_V_per_m2": 2.1, "asymmetry": 0.01, "Vzz_axis": "along c (towards a neighbouring Li)", "contact_hyperfine_field_T": null}}}, "ground_state": {"method": "r²SCAN", "program": "dft", "energy_above_hull_meV_per_atom": 0, "magnetic_order": "antiferromagnetic"}, "notes_on_the_results": {"notes": ["At Sb the calculation gives a contact hyperfine field of size 1.0 T.", "By Löwdin's projections, Sb's valence shell holds 1.61 s and 4.43 p electrons, of which the p orbital along the axis of Vzz holds 1.47 electrons, and the two across it 1.48 each on average. These counts move charge from anions to cations, so they compare only between sites with like neighbours, and to about 0.03 electron. In our tests an imbalance of under 0.2 electron followed the gradient poorly. In a few test crystals an s electron was worth about −19 mm/s of shift, and a p electron +1."]}, "run_times": {"this_property": ["r²SCAN single point with electric field gradients (12 atoms, 160 k-points, spin-polarised): 31 s on 16 vCPUs (AMD EPYC).", "r²SCAN single point (12 atoms, 160 k-points, spin-polarised): 20 s on 16 vCPUs (AMD EPYC).", "Together these used 14 vCPU-minutes."]}}